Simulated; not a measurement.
{"formula": "C4H6N4O4", "space_group": "P-1", "property": "Bader charges", "method": {"name": "r²SCAN+rVV10, with Bader's analysis of the density", "program": "our DFT code", "known_error": "In our tests on over 100 crystals, our DFT code's and VASP's mean charges of an element differed by 0.01 e in the median, and by about 0.3 e at most, in perchlorates, where our DFT code's match a calculation with all the electrons."}, "notes": ["Sites are numbered by element in the order of the structure's list, and are given only where an element's atoms differ by 0.05 e or more.", "A Bader charge is not an oxidation state: in a salt it's usually smaller, and in an alloy it also counts how the atoms share the space.", "Our own script averages the atoms' charges, and gives any maximum of the density on a bond between two like atoms of a non-metal or metalloid to those atoms."], "caution": "The crystal's structure or ground state is in some doubt; see the notes after the results.", "structure": {"cell": {"a": 4.726, "b": 7.287, "c": 9.61, "alpha": 102.34, "beta": 93.91, "gamma": 106.35}, "sites": [["C", "2i", -0.0021, 0.3806, 0.1766], ["C", "2i", 0.0097, 0.7427, 0.7228], ["C", "2i", 0.1438, 0.108, 0.2549], ["C", "2i", 0.3033, 0.2091, 0.0391], ["H", "2i", 0.1551, 0.42, 0.9827], ["H", "2i", 0.237, 0.126, 0.5834], ["H", "2i", 0.3576, 0.3433, 0.6992], ["H", "2i", 0.396, 0.9877, 0.114], ["H", "2i", 0.4254, 0.8087, 0.3248], ["H", "2i", 0.5159, 0.3068, 0.5456], ["O", "2i", 0.1284, 0.4911, 0.819], ["O", "2i", 0.1521, 0.9939, 0.3318], ["O", "2i", 0.3089, 0.6184, 0.5862], ["O", "2i", 0.4368, 0.1895, 0.9334], ["N", "2i", 0.164, 0.7407, 0.6101], ["N", "2i", 0.1592, 0.3476, 0.0641], ["N", "2i", 0.2887, 0.0945, 0.1345], ["N", "2i", 0.4231, 0.2429, 0.6271]], "relaxed_in": "r²SCAN+rVV10", "starting_structure": "a measured one from the Crystallography Open Database"}, "values": {"mean_charges_e": {"C": 1.35, "H": 0.52, "O": -1.07, "N": -1.05}, "charges_of_unlike_sites_e": {"C1": 1.42, "C2": 0.48, "C3": 1.47, "C4": 2.03, "H1": 0.53, "H2": 0.5, "H3": 0.5, "H4": 0.54, "H5": 0.49, "H6": 0.53, "O1": -1.22, "O2": -1.24, "O3": -0.58, "O4": -1.25, "N1": -0.31, "N2": -1.35, "N3": -1.37, "N4": -1.17}, "mean_basin_volumes_Å3": {"C": 5.7, "H": 2.4, "O": 15.6, "N": 13.5}}, "ground_state": {"method": "r²SCAN+rVV10", "program": "our DFT code", "energy_above_hull_meV_per_atom": 169, "magnetic_order": "none"}, "notes_on_the_results": {"notes": ["The remaining notes are on the crystal's structure and ground state.", "Another structure of this formula, in space group R-3, made of separate C₂HO₄ and C₂H₅N₄ groups, lies 32 meV per atom below the crystal.", "In our tests on crystals of molecules, so narrow a gap in r²SCAN+rVV10 was typically 25 to 40% narrower than HSE06's, which may itself be too narrow."]}, "run_times": {"this_property": ["Our DFT code, r²SCAN+rVV10 single point with Bader charges (36 atoms, 140 k-points): 27 s on 16 vCPUs (AMD EPYC)."]}}